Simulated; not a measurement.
{"formula": "MnCmTeO6", "space_group": "C2/c", "property": "effective masses", "method": {"name": "r²SCAN+U without spin–orbit coupling or phonons, as the bare bands' conductivity masses, averaged over each edge's carriers at 300 K", "program": "The DFT code and BoltzTraP2 26.3.1"}, "notes": ["A carrier's mass is the harmonic mean over directions.", "The distance to the next band is the least at one k-point, among the states within 0.1 eV of the edge.", "The masses are averaged over magnetic domains.", "The moments are held in their order, which a real crystal may have lost at 300 K. Another order, even of nearly the same energy, can halve or double a heavy mass.", "These masses can depend strongly on the U, and with the same U two codes differed by a quarter in one of our tests. Real carriers in such a crystal may hop as small polarons, which are left out.", "In reality an actinide's 5f bands are much changed by spin–orbit coupling and by correlation, which are left out, so the figures for any edge that is made of them are only a rough guide.", "The remaining notes are on the crystal's structure and ground state.", "Nearly all the compounds of Cm from which the hull is built are copies of like elements' compounds, so a missing competing phase is likelier than usual.", "In our tests on oxides, the gap in r²SCAN with a U missed measured ones by 0.5 eV on average, and was about as often too wide as too narrow.", "r²SCAN+U can choose the wrong magnetic order, or give one to a crystal that really has none.", "With a U, an order of the d orbitals can distort a crystal far more than it really does."], "caution": "Some of these results are doubtful; see the notes after them.", "structure": {"cell": {"a": 5.322, "b": 8.799, "c": 10.061, "beta": 91.56}, "sites": [["Mn", "4e", 0, 0.3286, 0.25], ["Cm", "4a", 0, 0, 0], ["Te", "4e", 0, 0.6652, 0.25], ["O", "8f", 0.1304, 0.4962, 0.3562], ["O", "8f", 0.1604, 0.1932, 0.8652], ["O", "8f", 0.192, 0.1752, 0.3509]], "relaxed_in": "r²SCAN+U (U = 1.7 eV on Mn)", "starting_structure": "a guess, made by putting other elements into another crystal's structure, with its cell estimated from like compounds, by learned potentials and a fit to DFT's volumes"}, "values": {"electron_mass_mₑ": 3.1, "electron_masses_by_direction_mₑ": {"at 18° from [101]": 1.9, "along b": 2.7, "at 16° from [10−1]": 14}, "electron_density_of_states_mass_mₑ": 3.8, "effective_density_of_conduction_states_at_300_K_per_cm3": 1.8e+20, "distance_to_the_next_conduction_band_of_its_spin_eV": 0.05, "hole_mass_mₑ": 7.0, "hole_masses_by_direction_mₑ": {"at 15° from [10−1]": 4.0, "along b": 7.9, "at 20° from [101]": 18}, "hole_density_of_states_mass_mₑ": 5.8, "effective_density_of_valence_states_at_300_K_per_cm3": 3.5e+20, "distance_to_the_next_valence_band_of_its_spin_eV": 0.01}, "ground_state": {"method": "r²SCAN+U", "program": "dft", "energy_above_hull_meV_per_atom": 0, "magnetic_order": "antiferromagnetic"}, "notes_on_the_results": {"notes": ["The gap of these bands, 1.44 eV, is well under HSE06's, 3.00, so their edges may be other states than the real ones, or have other shapes.", "The magnetic cell is twice as large as the crystal's primitive cell. That folds the bands, so the next band can be the same one, brought from another wavevector.", "The remaining notes are on the crystal's structure and ground state.", "The crystal's relaxation began in space group P-31c with 18 atoms in the primitive cell, and didn't keep that symmetry."], "on_the_method": {"known_error": "We have no test on magnets or on bands as narrow as its electrons' and holes', whose masses depend strongly on the functional and the U, and whose real carriers often hop as small polarons."}}, "run_times": {"this_property": ["r²SCAN+U single point with band energies, 6 runs (36 atoms, 96 k-points, spin-polarised): from 2.7 min (bands at 33 k-points) to 20 min (bands at 302 k-points) on 16 vCPUs, summing to 82 min.", "BoltzTraP2, band interpolation and Boltzmann transport (36 atoms, 8 bands, 613 irreducible k-points): 35 s on 4 vCPUs (AMD EPYC).", "Together these used 22 vCPU-hours."]}}